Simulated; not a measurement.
{"series": "Ions by the loss of NHtBu from Zn(NHtBu)X, in the gas", "what_changes": "the ligand X", "about": "These values are gathered from the members' own records, and the series may have further members that aren't given here. A pair of members is compared in the methods that have both. The methods disagree on it if two put it in opposite orders, each by more than any stated margin, and it's otherwise too close to tell if one is within that margin. Signs are counted likewise. A percentage is null where the mean size is within the margin. Agreement between methods doesn't show that they're right.", "quantities": [{"quantity": "the threshold at 0 K of dissociative attachment, with the electron on what is lost, in eV", "methods_and_checks": ["A threshold is the least energy that an electron has to bring for the parts at rest, with no barrier or resonance calculated, and a negative one means that the step gives out energy. Single points in PySCF, in a triple-zeta basis with diffuse functions (quadruple zeta for CCSD(T)), on ωB97X-D3(BJ) structures, with a shared spin–orbit shift and, unless the value is vertical, zero-point energy. A member may never have been made. Each ion has the lowest form that any start reached. Other isomers weren't searched for, and may lie lower. Thresholds of attachment aren't checked against measurements."], "members": [{"member": "e⁻ + ZnH(NHtBu) → ZnH + NHtBu⁻ (X = H)", "ωB97M-V": 2.63, "PBE0-D3(BJ)": 2.59, "r²SCAN-D4": 2.54, "B2GP-PLYP-D3(BJ)": 2.67, "CCSD(T)": 2.8}, {"member": "e⁻ + ZnMe(NHtBu) → ZnMe + NHtBu⁻ (X = Me)", "ωB97M-V": 2.64, "PBE0-D3(BJ)": 2.6, "r²SCAN-D4": 2.54, "B2GP-PLYP-D3(BJ)": 2.66}, {"member": "e⁻ + ZnEt(NHtBu) → ZnEt + NHtBu⁻ (X = Et)", "ωB97M-V": 2.59, "PBE0-D3(BJ)": 2.55, "r²SCAN-D4": 2.48, "B2GP-PLYP-D3(BJ)": 2.6}, {"member": "e⁻ + Zn(NHtBu)2 → Zn(NHtBu) + NHtBu⁻ (X = NHtBu, tert-butylamido)", "ωB97M-V": 2.7, "PBE0-D3(BJ)": 2.65, "r²SCAN-D4": 2.56, "B2GP-PLYP-D3(BJ)": 2.7}], "agreement": {"margin": 0.05, "all methods": {"on_each_member's_sign": {"agree": 4, "disagree": 0}, "on_each_pair's_order": {"agree": 1, "disagree": 0, "too_close_to_tell": 5}}, "PBE0-D3(BJ) against ωB97M-V": {"on_each_member's_sign": {"agree": 4, "disagree": 0}, "on_each_pair's_order": {"agree": 2, "disagree": 0, "too_close_to_tell": 4}, "mean_difference": -0.0425, "mean_absolute_difference_as_percent_of_the_mean_size": 1.6, "mean_absolute_difference_in_changes_between_members_as_percent_of_their_mean_size": 8.8}, "r²SCAN-D4 against ωB97M-V": {"on_each_member's_sign": {"agree": 4, "disagree": 0}, "on_each_pair's_order": {"agree": 1, "disagree": 0, "too_close_to_tell": 5}, "mean_difference": -0.11, "mean_absolute_difference_as_percent_of_the_mean_size": 4.2, "mean_absolute_difference_in_changes_between_members_as_percent_of_their_mean_size": 47.1}, "B2GP-PLYP-D3(BJ) against ωB97M-V": {"on_each_member's_sign": {"agree": 4, "disagree": 0}, "on_each_pair's_order": {"agree": 1, "disagree": 0, "too_close_to_tell": 5}, "mean_difference": 0.0175, "mean_absolute_difference_as_percent_of_the_mean_size": 0.7, "mean_absolute_difference_in_changes_between_members_as_percent_of_their_mean_size": 38.2}}}, {"quantity": "the threshold at 0 K of dissociative ionisation, in eV", "methods_and_checks": ["A threshold is the least energy that an electron has to bring for the parts at rest, with no barrier or resonance calculated, and a negative one means that the step gives out energy. Single points in PySCF, in a triple-zeta basis with diffuse functions (quadruple zeta for CCSD(T)), on ωB97X-D3(BJ) structures, with a shared spin–orbit shift and, unless the value is vertical, zero-point energy. A member may never have been made. Each ion has the lowest form that any start reached. Other isomers weren't searched for, and may lie lower. The check that follows covers only the members that are marked as within it. On 16 measured thresholds of dissociative ionisation (of halomethanes, three hydrides and three carbonyls), ωB97M-V is off by a mean of 0.25 eV (2.1%), which passes the limit of 3% that was set beforehand, as do its trends."], "members": [{"member": "e⁻ + ZnH(NHtBu) → ZnH⁺ + NHtBu + 2 e⁻ (X = H)", "ωB97M-V": 11.18, "PBE0-D3(BJ)": 11.13, "r²SCAN-D4": 11.28, "B2GP-PLYP-D3(BJ)": 11.27, "CCSD(T)": 11.42}, {"member": "e⁻ + ZnMe(NHtBu) → ZnMe⁺ + NHtBu + 2 e⁻ (X = Me)", "ωB97M-V": 10.63, "PBE0-D3(BJ)": 10.51, "r²SCAN-D4": 10.62, "B2GP-PLYP-D3(BJ)": 10.62}, {"member": "e⁻ + ZnEt(NHtBu) → ZnEt⁺ + NHtBu + 2 e⁻ (X = Et)", "ωB97M-V": 10.31, "PBE0-D3(BJ)": 10.14, "r²SCAN-D4": 10.21, "B2GP-PLYP-D3(BJ)": 10.26}, {"member": "e⁻ + Zn(NHtBu)2 → Zn(NHtBu)⁺ + NHtBu + 2 e⁻ (X = NHtBu, tert-butylamido)", "note": "In ωB97M-V the form found of Zn(NHtBu)⁺ lies 1.75 eV above Zn and NHtBu⁺ (rearranged), so it's at best metastable, and a loose complex of those would be lower.", "ωB97M-V": 10.83, "PBE0-D3(BJ)": 10.58, "r²SCAN-D4": 10.57, "B2GP-PLYP-D3(BJ)": 10.74}], "agreement": {"margin": 0.05, "all methods": {"on_each_member's_sign": {"agree": 4, "disagree": 0}, "on_each_pair's_order": {"agree": 5, "disagree": 0, "too_close_to_tell": 1}}, "PBE0-D3(BJ) against ωB97M-V": {"on_each_member's_sign": {"agree": 4, "disagree": 0}, "on_each_pair's_order": {"agree": 6, "disagree": 0}, "mean_difference": -0.147, "mean_absolute_difference_as_percent_of_the_mean_size": 1.4, "mean_absolute_difference_in_changes_between_members_as_percent_of_their_mean_size": 23.1}, "r²SCAN-D4 against ωB97M-V": {"on_each_member's_sign": {"agree": 4, "disagree": 0}, "on_each_pair's_order": {"agree": 5, "disagree": 0, "too_close_to_tell": 1}, "mean_difference": -0.0675, "mean_absolute_difference_as_percent_of_the_mean_size": 1.1, "mean_absolute_difference_in_changes_between_members_as_percent_of_their_mean_size": 41.6}, "B2GP-PLYP-D3(BJ) against ωB97M-V": {"on_each_member's_sign": {"agree": 4, "disagree": 0}, "on_each_pair's_order": {"agree": 6, "disagree": 0}, "mean_difference": -0.015, "mean_absolute_difference_as_percent_of_the_mean_size": 0.6, "mean_absolute_difference_in_changes_between_members_as_percent_of_their_mean_size": 20.6}}}, {"quantity": "the threshold at 0 K of dissociative attachment, with the electron on what remains, in eV", "methods_and_checks": ["A threshold is the least energy that an electron has to bring for the parts at rest, with no barrier or resonance calculated, and a negative one means that the step gives out energy. Single points in PySCF, in a triple-zeta basis with diffuse functions (quadruple zeta for CCSD(T)), on ωB97X-D3(BJ) structures, with a shared spin–orbit shift and, unless the value is vertical, zero-point energy. A member may never have been made. Each ion has the lowest form that any start reached. Other isomers weren't searched for, and may lie lower. Thresholds of attachment aren't checked against measurements."], "members": [{"member": "e⁻ + ZnH(NHtBu) → ZnH⁻ + NHtBu (X = H)", "ωB97M-V": 2.54, "PBE0-D3(BJ)": 2.43, "r²SCAN-D4": 2.43, "B2GP-PLYP-D3(BJ)": 2.68, "CCSD(T)": 2.76}, {"member": "e⁻ + ZnMe(NHtBu) → ZnMe⁻ + NHtBu (X = Me)", "ωB97M-V": 2.57, "PBE0-D3(BJ)": 2.46, "r²SCAN-D4": 2.45, "B2GP-PLYP-D3(BJ)": 2.62}, {"member": "e⁻ + ZnEt(NHtBu) → ZnEt⁻ + NHtBu (X = Et)", "ωB97M-V": 2.55, "PBE0-D3(BJ)": 2.45, "r²SCAN-D4": 2.43, "B2GP-PLYP-D3(BJ)": 2.61}, {"member": "e⁻ + Zn(NHtBu)2 → Zn(NHtBu)⁻ + NHtBu (X = NHtBu, tert-butylamido)", "ωB97M-V": 2.13, "PBE0-D3(BJ)": 2.05, "r²SCAN-D4": 1.98, "B2GP-PLYP-D3(BJ)": 2.19}], "agreement": {"margin": 0.05, "all methods": {"on_each_member's_sign": {"agree": 4, "disagree": 0}, "on_each_pair's_order": {"agree": 3, "disagree": 0, "too_close_to_tell": 3}}, "PBE0-D3(BJ) against ωB97M-V": {"on_each_member's_sign": {"agree": 4, "disagree": 0}, "on_each_pair's_order": {"agree": 3, "disagree": 0, "too_close_to_tell": 3}, "mean_difference": -0.1, "mean_absolute_difference_as_percent_of_the_mean_size": 4.1, "mean_absolute_difference_in_changes_between_members_as_percent_of_their_mean_size": 7.5}, "r²SCAN-D4 against ωB97M-V": {"on_each_member's_sign": {"agree": 4, "disagree": 0}, "on_each_pair's_order": {"agree": 3, "disagree": 0, "too_close_to_tell": 3}, "mean_difference": -0.125, "mean_absolute_difference_as_percent_of_the_mean_size": 5.1, "mean_absolute_difference_in_changes_between_members_as_percent_of_their_mean_size": 9.0}, "B2GP-PLYP-D3(BJ) against ωB97M-V": {"on_each_member's_sign": {"agree": 4, "disagree": 0}, "on_each_pair's_order": {"agree": 3, "disagree": 0, "too_close_to_tell": 3}, "mean_difference": 0.0775, "mean_absolute_difference_as_percent_of_the_mean_size": 3.2, "mean_absolute_difference_in_changes_between_members_as_percent_of_their_mean_size": 20.3}}}]}